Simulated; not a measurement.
{"formula": "Cs2NaEuBr6", "space_group": "Fm-3m", "property": "magnetic ordering temperature, exchange couplings and magnons", "method": {"name": "r²SCAN+U (U = 5.4 eV on Eu) linear response, with a classical Monte Carlo", "program": "The DFT code and UppASD 6.0.2", "known_error": "Our tests had too few crystals with such spins to give its error."}, "notes": ["These values belong to the calculated collinear order, which may well not be the real one, and another order would have others.", "The spins are turned slightly, with all the electrons free to relax, and the energy is mapped on E = −Σ J e·e over pairs of unit vectors, so a positive J favours parallel spins.", "The response is on a k-mesh of 49 points, with 212 empty bands and a smearing of 0.05 eV.", "The Curie–Weiss temperature is much rougher than an ordering temperature, and can have the wrong sign where couplings compete.", "With the same couplings, quantum spins S would have mean-field and Curie–Weiss temperatures (S + 1)/S times as large as these classical ones.", "The model leaves out the spins' dipolar energy, which matters where they order at a few kelvin.", "With a U the couplings and magnons may still be too strong. Classical spins order too low, which can hide that in the temperature.", "The remaining notes are on the crystal's structure and ground state.", "r²SCAN puts Eu's filled 4f levels too high, which narrows the gap of a compound of divalent Eu or closes it, and its volume can be 5% too small. It also binds trivalent Eu too weakly, by about 0.6 eV for each Eu atom beyond its usual error, in our test against measurement.", "Beside the open 4f shell of trivalent Ce, Eu or Yb, the gap in r²SCAN+rVV10 usually opens at the 4f levels, and was 4 to 8 times too narrow in our tests on five oxides.", "r²SCAN+rVV10 can choose the wrong magnetic order, or give one to a crystal that really has none."], "caution": "Some of these results are doubtful; see the notes after them.", "values": {"neel_temperature_K": null}, "structure": {"cell": {"a": 11.305}, "sites": [["Cs", "8c", 0.25, 0.25, 0.25], ["Na", "4a", 0, 0, 0], ["Eu", "4b", 0.5, 0.5, 0.5], ["Br", "24e", 0.2505, 0, 0]], "relaxed_in": "r²SCAN+rVV10", "starting_structure": "a calculated one from the Alexandria database"}, "ground_state": {"method": "r²SCAN+rVV10", "program": "dft", "energy_above_hull_meV_per_atom": 0, "magnetic_order": "antiferromagnetic", "kind_of_order_is_decided_in_this_method": false}, "notes_on_the_results": {"notes": ["None of the figures below is given as a value, since its Eu has the moment of the trivalent ion, whose real orbital moment cancels its spin, so that the real crystal may lack the model's spins on Eu.", "In this calculation it is an insulator. Its spins are Eu 5.99 μB, with what they induce around them.", "The chief couplings in meV, each with the first atom's number of such neighbours and how their spins lie: Eu–Eu −0.08 (6 at 7.99 Å, opposed), −0.01 (6 at 7.99 Å, parallel).", "All of one atom's couplings add up to: Eu +0.39 meV. In such a sum each counts as positive where it favours this order. The model fades them out between 7 and 14 Å, and each sum is of the faded ones, though the chief couplings are given whole. Pairs that the crystal's symmetry relates have different couplings in this order, which no Heisenberg model on a rigid lattice would give. One cause may be that the order strains the cell, so that the pairs' lengths differ from those listed by up to 0.06 Å. The couplings are therefore averaged for all but the magnons, and then add up to: Eu +0.01 meV. In the model, parallel spins lie 0.25 meV per spin above this order, with the structure held.", "Cooled in UppASD, the model ends in another collinear order, 0.08 meV per spin below this order. That gain is 97.0% of the cooled state's energy. In that state the Eu–Eu pairs at 7.99 Å that are parallel in this order have a mean cosine of −0.33, and the Eu–Eu pairs at 7.99 Å that are opposed in this order have a mean cosine of −0.33.", "In a classical Monte Carlo (UppASD) the cooled state orders at 0.21 K, against 0.63 K in mean field. That state isn't the collinear order that was calculated. Couplings from small turns may not hold so far from the calculated order, so they suggest only that turning some spins would lower it. The Curie–Weiss temperature is −1.9 K for these classical spins.", "In our tests this response put near neighbours' couplings up to about 4 meV too far in favour of the order that it started from. With couplings as weak as these, that can decide whether the order is stable, and raise its temperature and its magnons' energies and speeds.", "The remaining notes are on the crystal's structure and ground state.", "Its Eu has a moment of about 6 μB, which marks it as trivalent, or nearly so. The real trivalent ion has no moment in its ground state, since its orbital moment, which is left out here, cancels its spin. r²SCAN+rVV10 also puts its one empty majority-spin 4f level at or just above the Fermi level, which closes any real gap or makes it far too narrow.", "The magnetic order is undecided, since the lowest states are too close to rank with confidence. The spins lie 7.9 Å or more apart and hardly couple, so they would be paramagnetic at all but the lowest temperatures.", "A distortion to a lower symmetry strains the crystal by up to 1.4%, which is averaged out in the structure that is given."]}, "run_times": {"this_property": ["r²SCAN+U single point (20 atoms, 25 k-points, spin-polarised, light settings): 25 s on 4 vCPUs (Intel Xeon).", "r²SCAN+U single point with exchange couplings (20 atoms, 49 k-points, spin-polarised): 3.7 min on 32 vCPUs (Intel Xeon).", "UppASD, classical Heisenberg Monte Carlo temperature scan with the model's ground state and spin waves (2 spins and 42 couplings per cell, supercells of some thousands of spins): 14 s on 16 vCPUs (Intel Xeon).", "Together these used 2.1 vCPU-hours."]}}